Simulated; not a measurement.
{"formula": "CsAuTe3", "space_group": "C2/c", "property": "Mössbauer parameters", "of": {"nucleus": "197Au"}, "method": {"name": "r²SCAN+rVV10", "program": "dft", "known_error": "Those of linear gold(I) were 11 to 38% too small, and those of square-planar gold(III) up to 1.9 mm/s off, most of all where the measured one is near zero."}, "notes": ["Spin–orbit coupling is left out, which can move the gradients at and beside Au and Te. In our tests it moved some heavy elements' by next to nothing, and Bi's in Bi₂Se₃ by over half.", "The line was fitted to shifts from −1.47 to +2.45 mm/s, so one outside that range may be further off.", "The remaining notes are on the crystal's structure and ground state.", "Without spin–orbit coupling, a narrow gap in r²SCAN+rVV10 of a compound of Sb, Te, Hg or Tl can be too wide as well as too narrow."], "structure": {"cell": {"a": 7.228, "b": 12.937, "c": 8.243, "beta": 103.09}, "sites": [["Cs", "4e", 0, 0.1765, 0.25], ["Au", "4e", 0, 0.451, 0.25], ["Te", "4e", 0, 0.799, 0.25], ["Te", "8f", 0.2324, 0.4319, 0.0506]], "relaxed_in": "r²SCAN+rVV10", "starting_structure": "a calculated one, made by putting other elements into a structure from the Materials Project or the Crystallography Open Database and relaxing it with the learned potential PET-OMat"}, "values": {"sites": {"Au": {"isomer_shift_mm_per_s": null, "quadrupole_splitting_mm_per_s": -4.51, "Vzz_1e21_V_per_m2": -42.5, "asymmetry": 0.01, "Vzz_axis": "towards a neighbouring Te"}}}, "ground_state": {"method": "r²SCAN+rVV10", "program": "dft", "energy_above_hull_meV_per_atom": 16, "magnetic_order": "none"}, "notes_on_the_results": {"notes": ["The parameters are for atoms at rest. Velocities are for the γ ray of 77.3 keV. The splitting has the sign of eQVzz, for the ground level's tabulated quadrupole moment Q of +547 mb (Stone, IAEA, INDC(NDS)-0833, 2021).", "At Au the isomer shift comes out as +2.77 mm/s.", "By Löwdin's projections in the DFT code, Au's d orbitals hold 9.70 electrons, and dxy + dx²−y² − (dxz + dyz)/2 − dz² is +0.15, with z along the axis of Vzz. These counts move charge from anions to cations, so they compare only between sites with like neighbours, and to about 0.03 electron. A positive imbalance makes Vzz more positive, but uneven p orbitals, which aren't counted, often outweigh it.", "The isomer shift is against a source in Pt, from the density at the nucleus by a straight line that is fitted to the measured shifts of 12 sites. It misses those by nearly a fifth of their range, so the shift isn't given as a value."]}, "run_times": {"this_property": ["r²SCAN+rVV10 single point with electric field gradients (10 atoms, 108 k-points): 46 s on 4 vCPUs (Intel Xeon).", "r²SCAN+rVV10 single point (10 atoms, 108 k-points): 15 s on 16 vCPUs (AMD EPYC).", "Together these used 7.1 vCPU-minutes."]}}